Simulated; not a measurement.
{"subject": "A step of wet etching: the Si–Si bond of SiH₂(OH)–SiH(SiH₃)₂, attacked in water by water, with 3 further water molecules", "context": "The cluster is a free molecule that stands for one site of silicon, with no lattice to hold it. The etchant is met in rinses and every aqueous bath. Clusters and etchants are crossed systematically, so this needn't be a workable etch, and one step's rate isn't a film's etch rate.", "cluster_smiles": "O[SiH2:1][SiH:2]([SiH3])[SiH3]", "etchant_smiles": "[OH2:3]", "numbered_atoms": "1 is the centre, 2 leaves it, and 3 or an atom like it attacks. Protons on N, O, S and halogens are free to move, so the names are of the starting forms.", "total_charge": 0, "method": {"search": "A learned potential (OrbMol-v2), with a correction for the solvent that we fitted to DFT, searched at random for the complexes, intermediates and saddles, with protons passing directly or by way of the other molecules. It kept only paths on which the named etchant breaks the named bond, though a water may bind the centre too, and which leave the cluster's other bonds whole. So an attack by another of the molecules, on another bond or on a capping group may be faster. Most of that search ran on a quicker network that we taught to copy the potential, which then refined the lowest. All structures are closed shells, so no path by way of radicals, or of the solid's own electrons and holes, was searched.", "structures_and_vibrations": "B3LYP-D4 in PySCF, in a C-PCM continuum of water with SMD's radii (but at least 2 Å for metals), then converged the lowest candidates, followed each saddle downhill to both its ends by relaxations in short steps, and gave the vibrations, by differences of its forces. Its basis is def2-SVP on H to F, and def2-TZVP on heavier atoms without the main groups' f functions, with diffuse functions on N, chalcogens and halogens. Every structure, vibration and energy here is from DFT or beyond. ", "energies": "Final energies are single points by PySCF, in the def2-TZVPD basis with density fitting, in SMD's continuum of water at 25 °C, with SMD18's radii for Br and I and at least 2 Å for each metal. Elements past Kr have def2's scalar-relativistic core potentials, and there is no other relativity, no spin–orbit coupling and no counterpoise correction. The second continuum is C-PCM, with 1.2 times the van der Waals radii (1.32 Å for H, and at least 2.4 Å for metals) and no surface tensions. The values in a vacuum are on the same structures. There most ions with two or more negative charges don't bind their last electrons, which only the basis holds in. CCSD(T) is a composite estimate of its basis limit in a vacuum, with ωB97M-V's solvation energy added: Hartree–Fock in quadruple zeta, MP2's correlation extrapolated from triple and quadruple zeta (both by PySCF), and Psi4's DLPNO-CCSD(T) less its local MP2 in triple zeta, with its normal cut-offs, but for a tight one on pairs and looser ones on triples. The bases are jun-cc-pV(n+d)Z for H, B to F and Al to Cl, cc-pwCVnZ for the d block, and aug-cc-pwCVnZ less its highest diffuse shell for the heavier p block, with core potentials from Cu on. The d block's outer cores and the heavier p block's d shells are correlated, and other cores are frozen. On 14 small reactions of ours, the local approximation was 0.014 eV (0.6% of their mean size) from canonical CCSD(T) on average, and at most 0.04 eV (3%), and bound every complex a little too weakly.", "charges_and_bond_orders": "Charges, Wiberg's bond orders (both in intrinsic atomic orbitals) and frontier levels are ωB97M-V's in SMD. Atoms are numbered by their lines in that point's own structure, and angles are in degrees.", "free_energies": "A free energy adds to each method's energy the zero-point and thermal terms of a rigid rotor and harmonic oscillator, with Grimme's free-rotor entropy for soft modes, at 1 mol/L. Each state is the lowest arrangement that was found for it, with no symmetry number or entropy of conformers, so values are for one bond. Changes of conformer and of hydrogen bonds, the moves of protons away from an intermediate's centre or within the reactants' and products' complexes, and a metal's uptake of water are all taken to be fast.", "barriers_and_rates": "The barrier is the largest rise in free energy along the path, from the separate reactants, their complex, or any intermediate that is reached before that rise's top. B3LYP-D4, with estimated thermal terms, judges which minima off the path are so reached. But where such a minimum seemed deep enough to raise the barrier, and its way in lay within about 30 kJ/mol of that top, ωB97M-V at 25 °C settles it for all methods. Every method's barrier is along the path that is lowest by ωB97M-V, which needn't be its own lowest. Rates are Eyring's, with no tunnelling or recrossing. The continuum is that of pure water at 25 °C at every temperature, which is a rough stand-in for a hot or concentrated bath, and its own entropy is counted in the energy. Bringing molecules together costs a gas's entropy here, so a barrier from the separate reactants probably grows too fast with temperature, by roughly 15 kJ/mol in 100 K, and these rates give no reliable activation energy."}, "known_errors": "These calculations missed their check against measurements, in every method. On 31 measured rates of molecules in water, ωB97M-V's barriers are 13 kJ/mol (17%) off on average, which is over a hundredfold in rate. It orders 49 of 53 clearly different pairs of molecules' rates rightly, but its differences are about as far off as the measured ones are large. Against 19 etch rates of Si, Ge and their compounds, each taken as one site's barrier, it's 27 kJ/mol (30%) off, and orders only 16 of 21 clear pairs rightly, so it doesn't predict selectivities. Its 22 activation energies are 30 kJ/mol (51%) too low on average. No molecule tested an oxidation, fluoride's attack on Si, or any bond of Si or Ge but Si–O, and nothing tested HfO₂, ZrO₂, a low-k film or any III–V compound but AlN. For Si–Si and Si–H bonds, ωB97M-V's barriers are 4 kJ/mol (5%) off on average against five etch rates of silicon, in baths with no oxidant. In our own tests, three new searches in place of the one, with an earlier and less thorough way of following them up, moved 102 barriers by 4 kJ/mol (6%) on average, 13 of them by over 10, and by at most 26. Converging and vibrating the structures again in a triple-zeta basis on every atom moved 21 smaller cases' barriers by 1.2 kJ/mol (1.4%) on average, and by at most 4. The forces leave out the grid's response. Adding it, on a finer grid, moved 34 structures' free energies by 0.3 kJ/mol on average (0.4% of a typical barrier), and by at most 3.", "separate_reactants": {"about": "The zero of every level is the cluster alone at 1 mol/L, and the etchant together with its waters at 13.8 mol/L, which is pure water's 55.3 shared among such clusters, each in the continuum.", "cluster": {"centre": "Si2", "centre's_charge": 0.9, "centre's_neighbours": [{"atoms": "Si2–Si3", "group": "SiH(Si)(Si), which leaves", "length_ang": 2.35, "bond_order": 0.95, "charge": -0.05}, {"atoms": "Si2–O1", "group": "OH", "length_ang": 1.669, "bond_order": 0.75, "charge": -0.91, "hydrogen_bonds_accepted": 0, "angle_from_the_leaving_atom": 111}, {"atoms": "Si2–H7", "group": "H", "length_ang": 1.483, "bond_order": 0.93, "charge": -0.15, "angle_from_the_leaving_atom": 112}, {"atoms": "Si2–H8", "group": "H", "length_ang": 1.489, "bond_order": 0.9, "charge": -0.17, "angle_from_the_leaving_atom": 111}], "highest_filled_eV": -9.493, "lowest_empty_eV": 0.696}, "etchant_with_its_waters": {"molecules": "4 H₂O", "highest_filled_eV": -11.552}}, "mechanism": "direct: no adduct of the new group was found to lie on the path", "lowest_path_found": [{"point": "the reactants' complex", "molecules": "Si₄H₁₀O + 4 H₂O", "free_energy_at_25_C_kJ_per_mol": {"ωB97M-V": 13.9, "PBE0-D3(BJ)": 8.8, "r²SCAN-D4": 9.7, "LC-ωPBE-D3(BJ)": 13.3, "CCSD(T)": 16.2, "ωB97M-V in C-PCM": 15.7}, "energy_without_thermal_terms_by_ωB97M-V_kJ_per_mol": -34.5, "centre": "Si2", "centre's_charge": 0.89, "centre's_neighbours": [{"atoms": "Si2–Si3", "group": "SiH(Si)(Si), which leaves", "length_ang": 2.351, "bond_order": 0.94, "charge": -0.05}, {"atoms": "Si2–O1", "group": "OH", "length_ang": 1.662, "bond_order": 0.75, "charge": -0.9, "hydrogen_bonds_accepted": 1, "angle_from_the_leaving_atom": 112}, {"atoms": "Si2–H11", "group": "H", "length_ang": 1.489, "bond_order": 0.91, "charge": -0.17, "angle_from_the_leaving_atom": 110}, {"atoms": "Si2–H12", "group": "H", "length_ang": 1.485, "bond_order": 0.93, "charge": -0.15, "angle_from_the_leaving_atom": 110}]}, {"point": "saddle 1", "what": "Between the two ends of its descents, Si2–O7 forms, Si2–Si3 breaks and H20 moves from O7 to O6.", "unstable_mode_per_cm": "66i", "that_mode_mostly_changes": ["Si2–Si3"], "free_energy_at_25_C_kJ_per_mol": {"ωB97M-V": 81.0, "PBE0-D3(BJ)": 79.3, "r²SCAN-D4": 77.1, "LC-ωPBE-D3(BJ)": 96.9, "CCSD(T)": 95.1, "ωB97M-V in C-PCM": 91.3}, "energy_without_thermal_terms_by_ωB97M-V_kJ_per_mol": 30.1, "centre": "Si2", "centre's_charge": 1.23, "centre's_neighbours": [{"atoms": "Si2–Si3", "group": "SiH(Si)(Si), which leaves", "length_ang": 2.927, "bond_order": 0.38, "charge": -0.34}, {"atoms": "Si2–O1", "group": "OH", "length_ang": 1.683, "bond_order": 0.69, "charge": -0.88, "hydrogen_bonds_accepted": 1, "angle_from_the_leaving_atom": 88}, {"atoms": "Si2–O7", "group": "OH", "length_ang": 1.728, "bond_order": 0.6, "charge": -0.86, "hydrogen_bonds_accepted": 1, "angle_from_the_leaving_atom": 168}, {"atoms": "Si2–H11", "group": "H", "length_ang": 1.474, "bond_order": 0.87, "charge": -0.19, "angle_from_the_leaving_atom": 86}, {"atoms": "Si2–H12", "group": "H", "length_ang": 1.474, "bond_order": 0.85, "charge": -0.2, "angle_from_the_leaving_atom": 72}], "other_changing_bonds": [{"atoms": "O6–H20", "length_ang": 1.03, "bond_order": 0.65}, {"atoms": "O7–H20", "length_ang": 1.545, "bond_order": 0.18}], "other_imaginary_modes_counted_as_real_per_cm": ["18i"]}, {"point": "intermediate 1", "what": "an intermediate with the bond broken and a new group on the centre", "molecules": "SiH₄O₂ + Si₃H₇⁻ + H₃O⁺ + 2 H₂O", "free_energy_at_25_C_kJ_per_mol": {"ωB97M-V": 58.2, "PBE0-D3(BJ)": 55.5, "r²SCAN-D4": 50.8, "LC-ωPBE-D3(BJ)": 76.8, "CCSD(T)": 70.8, "ωB97M-V in C-PCM": 65.3}, "energy_without_thermal_terms_by_ωB97M-V_kJ_per_mol": 9.1, "centre": "Si2", "centre's_charge": 1.39, "centre's_neighbours": [{"atoms": "Si2–Si3", "group": "SiH(Si)(Si), which leaves", "length_ang": 4.903, "bond_order": 0, "charge": -0.38}, {"atoms": "Si2–O1", "group": "OH", "length_ang": 1.656, "bond_order": 0.74, "charge": -0.87, "hydrogen_bonds_accepted": 1, "angle_from_the_leaving_atom": 59}, {"atoms": "Si2–O7", "group": "OH", "length_ang": 1.655, "bond_order": 0.74, "charge": -0.87, "hydrogen_bonds_accepted": 1, "angle_from_the_leaving_atom": 56}, {"atoms": "Si2–H11", "group": "H", "length_ang": 1.471, "bond_order": 0.91, "charge": -0.18, "angle_from_the_leaving_atom": 135}, {"atoms": "Si2–H12", "group": "H", "length_ang": 1.478, "bond_order": 0.88, "charge": -0.19, "angle_from_the_leaving_atom": 111}]}, {"point": "saddle 2", "what": "Between the two ends of its descents, H27 moves from O9 to Si3.", "unstable_mode_per_cm": "930i", "that_mode_mostly_changes": ["O9–H27", "Si3–H27"], "free_energy_at_25_C_kJ_per_mol": {"ωB97M-V": 59.9, "PBE0-D3(BJ)": 57.4, "r²SCAN-D4": 46.3, "LC-ωPBE-D3(BJ)": 72.8, "CCSD(T)": 70.9, "ωB97M-V in C-PCM": 64.5}, "energy_without_thermal_terms_by_ωB97M-V_kJ_per_mol": 18.5, "centre": "Si2", "centre's_charge": 1.38, "centre's_neighbours": [{"atoms": "Si2–Si3", "group": "SiH(Si)(Si), which leaves", "length_ang": 4.538, "bond_order": 0, "charge": -0.29}, {"atoms": "Si2–O1", "group": "OH", "length_ang": 1.654, "bond_order": 0.75, "charge": -0.88, "hydrogen_bonds_accepted": 1, "angle_from_the_leaving_atom": 45}, {"atoms": "Si2–O7", "group": "OH", "length_ang": 1.659, "bond_order": 0.74, "charge": -0.88, "hydrogen_bonds_accepted": 1, "angle_from_the_leaving_atom": 103}, {"atoms": "Si2–H11", "group": "H", "length_ang": 1.473, "bond_order": 0.89, "charge": -0.19, "angle_from_the_leaving_atom": 71}, {"atoms": "Si2–H12", "group": "H", "length_ang": 1.475, "bond_order": 0.89, "charge": -0.18, "angle_from_the_leaving_atom": 143}], "other_changing_bonds": [{"atoms": "Si3–H27", "length_ang": 1.901, "bond_order": 0.47}, {"atoms": "O9–H27", "length_ang": 1.2, "bond_order": 0.43}]}, {"point": "the products' complex", "molecules": "SiH₄O₂ + Si₃H₈ + 3 H₂O", "free_energy_at_25_C_kJ_per_mol": {"ωB97M-V": -81.4, "PBE0-D3(BJ)": -59.8, "r²SCAN-D4": -73.2, "LC-ωPBE-D3(BJ)": -68.5, "CCSD(T)": -74.6, "ωB97M-V in C-PCM": -79.2}, "energy_without_thermal_terms_by_ωB97M-V_kJ_per_mol": -122.4, "centre": "Si2", "centre's_charge": 1.37, "centre's_neighbours": [{"atoms": "Si2–Si3", "group": "SiH₂(Si)(Si), which leaves", "length_ang": 4.436, "bond_order": 0, "charge": 0.19}, {"atoms": "Si2–O1", "group": "OH", "length_ang": 1.641, "bond_order": 0.78, "charge": -0.94, "hydrogen_bonds_accepted": 0}, {"atoms": "Si2–O7", "group": "OH", "length_ang": 1.643, "bond_order": 0.77, "charge": -0.94, "hydrogen_bonds_accepted": 0}, {"atoms": "Si2–H11", "group": "H", "length_ang": 1.487, "bond_order": 0.86, "charge": -0.22}, {"atoms": "Si2–H12", "group": "H", "length_ang": 1.477, "bond_order": 0.89, "charge": -0.2}]}], "barrier": {"at_25_C_kJ_per_mol": {"ωB97M-V": 81.0, "PBE0-D3(BJ)": 79.3, "r²SCAN-D4": 77.1, "LC-ωPBE-D3(BJ)": 96.9, "CCSD(T)": 95.1, "ωB97M-V in C-PCM": 91.3}, "range_over_the_methods_kJ_per_mol": 19.8, "that_range_as_percent_of_ωB97M-V's_barrier": 24, "by_ωB97M-V_it_runs": "from the separate reactants to saddle 1", "its_parts_by_ωB97M-V_kJ_per_mol": {"energy_in_a_vacuum": 70.5, "the_continuum": -40.4, "zero_point_energy": 5.7, "thermal_enthalpy": -2.1, "minus_T_times_entropy": 47.3}, "the_same_rise_by_the_structures'_B3LYP-D4_kJ_per_mol": 98.7}, "rates": [{"celsius": 25, "barrier_by_ωB97M-V_kJ_per_mol": 81.0, "log10_of_the_rate_per_second_in_pure_water": {"ωB97M-V": -1.4, "PBE0-D3(BJ)": -1.1, "r²SCAN-D4": -0.7, "LC-ωPBE-D3(BJ)": -4.2, "CCSD(T)": -3.9, "ωB97M-V in C-PCM": -3.2}}, {"celsius": 80, "barrier_by_ωB97M-V_kJ_per_mol": 90.4, "log10_of_the_rate_per_second_in_pure_water": {"ωB97M-V": -0.5, "PBE0-D3(BJ)": -0.2, "r²SCAN-D4": 0.1, "LC-ωPBE-D3(BJ)": -2.9, "CCSD(T)": -2.6, "ωB97M-V in C-PCM": -2.0}}, {"celsius": 160, "barrier_by_ωB97M-V_kJ_per_mol": 104.2, "log10_of_the_rate_per_second_in_pure_water": {"ωB97M-V": 0.4, "PBE0-D3(BJ)": 0.6, "r²SCAN-D4": 0.9, "LC-ωPBE-D3(BJ)": -1.5, "CCSD(T)": -1.3, "ωB97M-V in C-PCM": -0.8}}], "another_path": {"mechanism": "associative: the centre takes a new group, and the bond breaks afterwards", "points": ["the reactants' complex", {"point": "saddle 3", "what": "Between the two ends of its descents, Si2–O6 forms, H20 moves from O6 to O9 and H27 moves from O9 to O7.", "unstable_mode_per_cm": "685i", "that_mode_mostly_changes": ["O7–H27", "O9–H27"], "free_energy_at_25_C_kJ_per_mol": {"ωB97M-V": 86.5, "PBE0-D3(BJ)": 76.0, "r²SCAN-D4": 69.2, "LC-ωPBE-D3(BJ)": 83.5, "CCSD(T)": 100.2, "ωB97M-V in C-PCM": 94.7}, "energy_without_thermal_terms_by_ωB97M-V_kJ_per_mol": 38.4, "note": "By ωB97M-V, with the thermal terms, it lies under a neighbouring minimum, and so is no barrier from that side.", "centre": "Si2", "centre's_charge": 0.96, "centre's_neighbours": [{"atoms": "Si2–Si3", "group": "SiH(Si)(Si), which leaves", "length_ang": 2.371, "bond_order": 0.88, "charge": -0.07}, {"atoms": "Si2–O1", "group": "OH", "length_ang": 1.731, "bond_order": 0.63, "charge": -0.87, "hydrogen_bonds_accepted": 1, "angle_from_the_leaving_atom": 119}, {"atoms": "Si2–O6", "group": "OH", "length_ang": 1.847, "bond_order": 0.43, "charge": -0.88, "hydrogen_bonds_accepted": 1, "angle_from_the_leaving_atom": 94}, {"atoms": "Si2–H11", "group": "H", "length_ang": 1.502, "bond_order": 0.86, "charge": -0.21, "angle_from_the_leaving_atom": 117}, {"atoms": "Si2–H12", "group": "H", "length_ang": 1.56, "bond_order": 0.77, "charge": -0.29, "angle_from_the_leaving_atom": 90}], "other_changing_bonds": [{"atoms": "O6–H20", "length_ang": 1.447, "bond_order": 0.24}, {"atoms": "O7–H27", "length_ang": 1.225, "bond_order": 0.41}, {"atoms": "O9–H20", "length_ang": 1.058, "bond_order": 0.6}, {"atoms": "O9–H27", "length_ang": 1.195, "bond_order": 0.43}]}, {"point": "intermediate 2", "what": "an adduct", "molecules": "Si₄H₁₁O₂⁻ + H₃O⁺ + 2 H₂O", "free_energy_at_25_C_kJ_per_mol": {"ωB97M-V": 87.3, "PBE0-D3(BJ)": 79.5, "r²SCAN-D4": 74.0, "LC-ωPBE-D3(BJ)": 86.8, "CCSD(T)": 98.7, "ωB97M-V in C-PCM": 96.0}, "energy_without_thermal_terms_by_ωB97M-V_kJ_per_mol": 31.7, "centre": "Si2", "centre's_charge": 0.97, "centre's_neighbours": [{"atoms": "Si2–Si3", "group": "SiH(Si)(Si), which leaves", "length_ang": 2.371, "bond_order": 0.88, "charge": -0.07}, {"atoms": "Si2–O1", "group": "OH", "length_ang": 1.747, "bond_order": 0.6, "charge": -0.84, "hydrogen_bonds_accepted": 1, "angle_from_the_leaving_atom": 118}, {"atoms": "Si2–O6", "group": "OH", "length_ang": 1.813, "bond_order": 0.46, "charge": -0.91, "hydrogen_bonds_accepted": 1, "angle_from_the_leaving_atom": 95}, {"atoms": "Si2–H11", "group": "H", "length_ang": 1.505, "bond_order": 0.86, "charge": -0.21, "angle_from_the_leaving_atom": 117}, {"atoms": "Si2–H12", "group": "H", "length_ang": 1.562, "bond_order": 0.77, "charge": -0.29, "angle_from_the_leaving_atom": 90}]}, {"point": "saddle 4", "what": "Between the two ends of its descents, Si2–Si3 breaks.", "unstable_mode_per_cm": "118i", "that_mode_mostly_changes": ["Si2–Si3"], "free_energy_at_25_C_kJ_per_mol": {"ωB97M-V": 87.5, "PBE0-D3(BJ)": 81.2, "r²SCAN-D4": 78.2, "LC-ωPBE-D3(BJ)": 98.0, "CCSD(T)": 99.4, "ωB97M-V in C-PCM": 95.4}, "energy_without_thermal_terms_by_ωB97M-V_kJ_per_mol": 35.4, "centre": "Si2", "centre's_charge": 1.14, "centre's_neighbours": [{"atoms": "Si2–Si3", "group": "SiH(Si)(Si), which leaves", "length_ang": 2.703, "bond_order": 0.57, "charge": -0.24}, {"atoms": "Si2–O1", "group": "OH", "length_ang": 1.752, "bond_order": 0.56, "charge": -0.9, "hydrogen_bonds_accepted": 1, "angle_from_the_leaving_atom": 172}, {"atoms": "Si2–O6", "group": "OH", "length_ang": 1.717, "bond_order": 0.64, "charge": -0.85, "hydrogen_bonds_accepted": 1, "angle_from_the_leaving_atom": 89}, {"atoms": "Si2–H11", "group": "H", "length_ang": 1.484, "bond_order": 0.86, "charge": -0.2, "angle_from_the_leaving_atom": 88}, {"atoms": "Si2–H12", "group": "H", "length_ang": 1.485, "bond_order": 0.85, "charge": -0.21, "angle_from_the_leaving_atom": 81}], "other_imaginary_modes_counted_as_real_per_cm": ["17i"]}, "intermediate 1", "saddle 2", "the products' complex"], "barrier_at_25_C_kJ_per_mol": {"ωB97M-V": 87.5, "PBE0-D3(BJ)": 81.2, "r²SCAN-D4": 78.2, "LC-ωPBE-D3(BJ)": 98.0, "CCSD(T)": 100.2, "ωB97M-V in C-PCM": 96.0}}, "net_reaction": {"about": "That bond's reaction with the neutral reagent, between separate molecules in the continuum with no explicit water, each at 1 mol/L but for water, which is pure. Against eight measured equilibria, ωB97M-V's net reactions are 28 kJ/mol (109%) too favourable for the four in which HF replaces a borate's OH, and 6 (47%) off on average for the rest.", "smiles": "O + O[SiH2][SiH]([SiH3])[SiH3] >> O[SiH2]O + [SiH3][SiH2][SiH3]", "free_energy_at_25_C_kJ_per_mol": {"ωB97M-V": -109.7, "PBE0-D3(BJ)": -87.8, "r²SCAN-D4": -101.9, "LC-ωPBE-D3(BJ)": -94.2, "CCSD(T)": -104.7, "ωB97M-V in C-PCM": -113.9}, "energy_without_thermal_terms_by_ωB97M-V_kJ_per_mol": -91.9}, "other_saddles_or_held_points": {"about": "These are the structures' own B3LYP-D4 energies, with no thermal terms, above the reactants' complex. None is on the paths above.", "list": [{"between": ["intermediate 2", "an adduct"], "is_a_saddle": true, "energy_kJ_per_mol": 90.4, "changing_bonds_ang": ["O–H 1.53", "O–H 1.20", "O–H 1.22", "O–H 1.03"]}, {"between": ["the reactants' complex", "an intermediate with the bond broken and a new group on the centre"], "is_a_saddle": true, "energy_kJ_per_mol": 109.7, "changing_bonds_ang": ["Si–Si 3.48"]}]}, "starts_in_the_search": 8893, "series": ["SiH₂(OH) bound to a larger piece of Si or SiGe, in which what changes is the group that leaves", "SiH₂(OH)–SiH(SiH₃)₂ with each etchant"], "structures_ang": {"the separate cluster": ["O -2.489 -0.403 0.889", "Si -1.088 -1.199 1.327", "Si 0.776 -0.273 0.235", "Si 0.609 -0.660 -2.073", "Si 0.843 2.036 0.646", "H -2.704 -0.329 -0.053", "H -1.002 -1.022 2.797", "H -1.198 -2.654 1.030", "H 2.016 -0.917 0.757", "H 1.746 -0.039 -2.804", "H 0.600 -2.118 -2.365", "H -0.656 -0.070 -2.585", "H -0.385 2.672 0.101", "H 0.909 2.314 2.106", "H 2.024 2.662 -0.007"], "the reactants' complex": ["O 1.185 1.360 -1.095", "Si 1.860 1.765 0.369", "Si 0.850 0.592 2.139", "Si 0.834 -1.709 1.678", "Si -1.347 1.318 2.540", "O -2.439 -0.725 -1.042", "O -1.406 1.760 -1.359", "O 1.704 -1.124 -2.134", "O -0.728 -2.323 -2.441", "H 2.173 -1.002 -2.973", "H 1.764 3.233 0.601", "H 3.295 1.398 0.265", "H 1.657 0.838 3.370", "H 0.366 -2.479 2.862", "H 2.193 -2.191 1.314", "H -0.086 -1.989 0.547", "H -1.806 0.852 3.877", "H -1.438 2.802 2.506", "H -2.270 0.766 1.516", "H -1.822 -1.343 -1.513", "H 0.201 1.525 -1.222", "H -1.653 2.077 -2.241", "H -1.825 0.862 -1.273", "H 1.540 -0.210 -1.794", "H 0.173 -1.922 -2.340", "H -0.654 -3.209 -2.056", "H -2.321 -0.923 -0.100"], "saddle 1": ["O -0.229 -1.771 -1.107", "Si -0.896 -0.238 -1.300", "Si -2.147 -0.575 1.324", "Si -3.299 1.467 1.538", "Si -0.405 -0.136 2.844", "O 2.542 0.313 -2.105", "O 0.043 0.220 -2.676", "O 2.587 1.688 0.079", "O 2.486 -2.130 -1.353", "H -0.604 -2.250 -0.352", "H -2.266 -0.191 -1.842", "H -0.427 0.865 -0.440", "H -3.034 -1.465 2.174", "H -4.635 1.441 0.864", "H -3.576 1.966 2.922", "H -2.548 2.577 0.871", "H 0.594 0.799 2.231", "H 0.383 -1.362 3.188", "H -0.738 0.487 4.166", "H 1.559 0.354 -2.410", "H 2.659 -0.673 -1.831", "H -0.099 -0.280 -3.496", "H 2.698 -2.781 -2.040", "H 3.393 1.562 0.606", "H 1.861 1.394 0.657", "H 2.599 0.862 -1.242", "H 1.500 -2.140 -1.269"], "intermediate 1": ["O -0.870 1.994 0.638", "Si -2.161 1.084 1.138", "Si 1.380 -0.887 -1.622", "Si 0.837 1.111 -2.741", "Si -0.548 -2.105 -2.206", "O 0.052 -1.835 2.534", "O -1.867 -0.542 1.042", "O 1.621 1.917 1.820", "O 2.046 -0.599 1.473", "H -0.686 2.064 -0.317", "H -2.318 1.374 2.571", "H -3.341 1.418 0.314", "H 2.312 -1.465 -2.671", "H -0.270 1.849 -2.046", "H 1.971 2.087 -2.768", "H 0.367 1.017 -4.160", "H -0.454 -3.554 -1.844", "H -0.989 -2.086 -3.636", "H -1.755 -1.616 -1.458", "H 1.282 -1.097 1.945", "H -0.704 -1.406 2.066", "H -1.869 -0.970 0.165", "H -0.084 -1.647 3.476", "H 0.714 2.027 1.448", "H 1.556 2.189 2.749", "H 1.907 0.402 1.657", "H 1.871 -0.725 0.435"], "saddle 2": ["O -0.961 -1.319 1.377", "Si -2.285 -0.346 1.568", "Si 0.900 -0.878 -1.621", "Si 1.842 0.480 -3.293", "Si -1.266 -1.161 -2.496", "O 1.244 -0.859 3.056", "O -1.898 1.112 2.260", "O 0.112 2.614 1.043", "O 1.823 0.620 0.921", "H -0.359 -1.134 0.624", "H -2.855 0.010 0.256", "H -3.199 -1.096 2.449", "H 1.528 -2.221 -1.903", "H 1.699 -0.031 -4.690", "H 1.216 1.836 -3.285", "H 3.304 0.698 -3.083", "H -2.105 -2.095 -1.689", "H -1.289 -1.690 -3.893", "H -2.003 0.136 -2.530", "H 0.429 -1.229 2.656", "H 1.828 -1.619 3.201", "H -0.649 2.194 1.505", "H -1.704 1.144 3.212", "H 1.211 1.420 0.997", "H 0.374 3.362 1.602", "H 1.677 0.069 1.750", "H 1.386 -0.019 0.004"], "the products' complex": ["O -1.536 1.419 0.064", "Si -2.389 0.598 1.201", "Si 0.588 -1.058 -1.641", "Si 1.043 0.918 -2.824", "Si -1.570 -1.862 -2.090", "O 0.379 -1.246 2.896", "O -1.876 -0.942 1.455", "O 0.913 2.333 0.663", "O 2.411 0.271 1.764", "H -0.628 1.756 0.295", "H -2.333 1.346 2.486", "H -3.770 0.493 0.688", "H 1.567 -2.091 -2.085", "H -0.004 1.946 -2.598", "H 2.359 1.485 -2.424", "H 1.093 0.619 -4.281", "H -1.872 -3.068 -1.274", "H -1.659 -2.244 -3.527", "H -2.608 -0.835 -1.822", "H 0.678 -2.168 2.935", "H 1.131 -0.749 2.499", "H 0.784 -0.853 -0.186", "H -1.035 -1.080 1.969", "H 1.468 1.626 1.067", "H 0.880 3.038 1.327", "H 3.103 0.555 2.383", "H 2.882 -0.208 1.061"], "saddle 3": ["O -2.039 1.152 0.368", "Si -1.121 0.804 1.794", "Si 0.375 -1.035 1.779", "Si 2.669 -0.568 1.943", "Si 0.122 -2.140 -0.278", "O 0.121 1.972 1.085", "O -1.099 1.434 -2.075", "O -1.503 -0.771 -3.564", "O 1.120 1.733 -1.191", "H -2.866 0.648 0.365", "H -1.167 1.640 3.042", "H -2.270 -0.130 2.285", "H 0.029 -2.037 2.834", "H 3.119 0.209 0.755", "H 2.987 0.247 3.150", "H 3.508 -1.798 2.011", "H -1.312 -2.314 -0.641", "H 0.748 -3.493 -0.287", "H 0.764 -1.350 -1.364", "H 0.787 1.819 -0.191", "H 0.757 2.253 1.758", "H -1.544 1.303 -1.181", "H -1.237 0.598 -2.601", "H -0.661 -1.209 -3.765", "H -2.001 -1.431 -3.055", "H 1.646 0.918 -1.244", "H 0.070 1.548 -1.732"], "intermediate 2": ["O -2.030 1.069 0.383", "Si -1.119 0.719 1.832", "Si 0.384 -1.114 1.793", "Si 2.680 -0.657 1.963", "Si 0.098 -2.187 -0.275", "O 0.083 1.910 1.182", "O -1.108 1.486 -1.929", "O -1.611 -0.561 -3.461", "O 1.289 1.713 -1.128", "H -2.836 0.533 0.341", "H -1.224 1.498 3.116", "H -2.272 -0.246 2.256", "H 0.043 -2.139 2.830", "H 3.148 0.098 0.768", "H 2.993 0.174 3.160", "H 3.509 -1.892 2.058", "H -1.342 -2.445 -0.559", "H 0.805 -3.496 -0.358", "H 0.619 -1.337 -1.381", "H 0.926 1.762 -0.186", "H 0.689 2.192 1.882", "H -1.526 1.309 -0.989", "H -1.285 0.682 -2.521", "H -1.733 -0.304 -4.390", "H -0.873 -1.192 -3.471", "H 1.786 0.882 -1.172", "H -0.093 1.547 -1.744"], "saddle 4": ["O -2.115 1.310 1.544", "Si -0.445 1.316 1.016", "Si 2.003 1.202 -0.124", "Si 2.089 -0.601 -1.633", "Si 2.192 3.025 -1.599", "O -0.076 -0.104 1.907", "O -0.456 -3.449 -0.475", "O -3.590 -0.823 0.901", "O -1.540 -2.194 1.512", "H -2.250 1.437 2.496", "H -0.055 2.613 1.622", "H -0.849 1.237 -0.411", "H 3.375 1.159 0.514", "H 0.885 -0.601 -2.519", "H 3.266 -0.693 -2.550", "H 2.048 -1.922 -0.923", "H 3.317 2.966 -2.581", "H 2.361 4.320 -0.871", "H 0.950 3.175 -2.415", "H 0.412 -3.054 -0.667", "H 0.858 -0.360 1.874", "H -1.137 -2.686 0.713", "H -0.961 -3.350 -1.299", "H -3.122 0.042 1.086", "H -3.806 -0.810 -0.044", "H -2.428 -1.751 1.212", "H -0.926 -1.402 1.713"]}, "run_times": ["search by a learned potential (OrbMol-v2) plus a model of solvation (27 atoms): 672 s on 32 vCPUs (AMD EPYC).", "convergence of saddles, with the descents to their ends, by B3LYP-D4 in C-PCM water, in PySCF, 8 runs (27 atoms): 448 to 1,100 s each on 8 vCPUs (AMD EPYC, Intel Xeon).", "relaxation of the lowest candidates by B3LYP-D4 in C-PCM water, in PySCF, 4 runs (27 atoms): 338 to 418 s each on 8 vCPUs (AMD EPYC, Intel Xeon).", "vibrations by B3LYP-D4 in C-PCM water, in PySCF, 9 runs (15 to 27 atoms): 158 to 1,287 s each on 16 vCPUs (AMD EPYC, Intel Xeon).", "def2-TZVPD single points in PySCF, in four functionals in SMD water, and in ωB97M-V also in C-PCM and a vacuum, 15 runs (3 to 27 atoms): 18 to 1,021 s each on 4 vCPUs (AMD EPYC, Intel Xeon).", "search by a learned potential (OrbMol-v2) plus a model of solvation, 3 runs (11 to 15 atoms): 46 to 287 s each on 16 vCPUs (AMD EPYC).", "relaxation of the lowest candidates by B3LYP-D4 in C-PCM water, in PySCF, 5 runs (3 to 15 atoms): 17 to 201 s each on 4 vCPUs (AMD EPYC).", "vibrations by B3LYP-D4 in C-PCM water, in PySCF, 4 runs (3 to 12 atoms): 7 to 235 s each on 4 vCPUs (AMD EPYC, Intel Xeon).", "search by a learned potential (OrbMol-v2) plus a model of solvation, 2 runs (3 to 7 atoms): 10 to 135 s each on 4 vCPUs (AMD EPYC)."]}